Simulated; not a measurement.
{"material": "amorphous SiO₂/largely crystalline HfO₂ with an oxide layer of 50% Nd and 50% U, at 3.6×10¹⁴ cations/cm²", "family": "thinner and thicker dipole layers between amorphous silica and largely crystalline hafnia", "design": {"dopant": "U", "codopant": "Nd", "share": 50, "cations": 4}, "added_cations_1e14_per_cm2": {"Nd": 1.81, "U": 1.81}, "method": "Learned potentials made this structure. NEP89 quenched the two films, and PET-MAD relaxed them, and then, with every mass set to 25 u, melted the middle of the stack at 5000 K, held it at 3200 K for 4.5 ps, cooled it to 1400 K in 9 ps and then to 100 K, and relaxed it. r²SCAN in our DFT code at 500 eV (PAW, Γ point, dipole correction) then relaxed it for up to 12 steps, towards 0.12 eV/Å. Atoms tagged 0 stayed where the potentials put them, and those tagged 2 moved as one body. The undoped stacks' and crystalline oxides' values were calculated beforehand in our DFT code, with the same PAW files. A threshold shift is the vacuum step of a blank, which is the same stack with a layer of HfO₂, less this stack's. The learned potential is poor for open 4f shells, so it melted La in place of Nd, and only the DFT relaxation tells the two apart. There Nd is trivalent, with its 4f electrons held in the core, so their levels are left out of the gap. The blank's layer has as many cations as this one. What HSE06 adds to the blank is taken from a blank with eight. No cell was tested for whether bonds still join the silica to the hafnia.", "check_against_measurements": "At this dose the method failed its check. With La, Al and Y, mean shifts from the blank were 0.165 V off, where predicting no shift gives 0.166, though the three came out in the measured order. From the stack with no layer, which wasn't the check's zero, they were 0.05 V off. The measured values were interpolated or scaled from other doses, and the other elements and quantities are unchecked at this one. No measured shift was compared for Nd. No measured shift was compared for U.", "limits": "There is no silicon channel, gate metal or fixed charge, and the layer was put at the interface by hand. The potentials have no explicit long-range electrostatics. PET-MAD's energies favour large dipoles more than r²SCAN's do, so it probably exaggerates differences between layers. The slab's free faces can set its gap. The melt's height is fixed by an assumed volume for each oxide, which the added thickness mostly repeats.", "note": "This is one small glass. Its step scatters from glass to glass by 0.6 to 1.2 V, depending on the layer, so only the mean of many is a prediction. A state's shares are as our DFT code divides it among the atoms, and another division would give other shares.", "caution": "Some of these results are doubtful; see the notes after them.", "zero_of_the_shifts": "The blank only adds HfO₂ to HfO₂, which should shift nothing, yet its vacuum step lies 0.21 ± 0.05 V from that of the stack with no layer, for an unknown cause. So the zero of these shifts is unsure by about that much, and those from the blank were mostly more negative than the measured ones.", "threshold_shift_of_all_cells_V": {"mean": -0.228, "standard_error": 0.063, "cells": 125, "mean_from_the_stack_with_no_layer": -0.016}, "r2SCAN": {"vacuum_step_hafnia_less_silica_eV": -2.167, "slab_gap_eV": 1.757, "highest_filled_state_shares": {"O": 0.95, "Si": 0.02, "Hf": 0.0, "Nd": 0.01, "U": 0.02}, "lowest_empty_state_shares": {"O": 0.1, "Si": 0.0, "Hf": 0.0, "Nd": 0.0, "U": 0.9}, "threshold_shift_V": 0.465, "largest_force_left_eV_per_angstrom": 0.158, "dopants": {"Nd": {"effective_coordination_number": 4.76, "oxygen_bond_angstrom": 2.366, "share_of_its_oxygens_on_Si": 0.56, "share_of_its_oxygens_on_Hf": 0.44}, "U": {"effective_coordination_number": 3.5, "oxygen_bond_angstrom": 1.93, "share_of_its_oxygens_on_Si": 0.43, "share_of_its_oxygens_on_Hf": 0.0}}, "Si_O_Si_bridges": 42, "oxygens_on_one_Si": 12, "O_O_bonds": 0}, "structure_from_the_learned_potentials": {"cell_angstrom": [10.5, 10.5, 28.0], "elements": "O Si Si O O Si Si O O Si O O Si O O O O O Si O O O O O O O O O Si O O Si O O O Si Si O O O Si O O O Si O O Si O O Si Si Si O Si O O O O Si O O Si Si Si O Si Si O O O O O O Hf O Hf Hf O O O O Hf Hf O Hf O O O O O O Hf Hf O O Hf Hf O O Hf O O Hf Hf O O O O Hf Hf O O Hf O O Hf O O O O O Hf O O Hf O Hf O Hf O O O O Hf O O O Hf O O O O Hf Nd O O U O O O U O O O Nd O", "tags": "0111010000010110100011110101010100000000111101111010001110010101110110011122112221212211122212112211221222211112112111221212121112222212112211211111111111111", "positions_angstrom": [[0.079, 10.281, 7.529], [4.762, 1.668, 15.387], [7.091, 4.006, 11.571], [1.805, 1.351, 10.267], [1.404, 2.57, 7.325], [6.73, 3.66, 8.846], [5.028, 10.358, 6.893], [2.867, 2.865, 5.215], [10.083, 4.404, 7.548], [9.795, 4.608, 5.937], [2.537, 8.238, 8.297], [6.663, 7.493, 9.794], [1.362, 2.436, 5.703], [8.95, 8.215, 11.398], [4.731, 0.976, 10.729], [9.0, 10.304, 5.37], [8.104, 4.193, 12.751], [5.268, 10.115, 8.472], [1.043, 3.939, 8.125], [8.203, 4.44, 5.586], [8.668, 9.136, 9.012], [6.277, 5.399, 11.211], [0.928, 3.04, 12.146], [0.848, 9.443, 9.818], [4.459, 1.349, 6.589], [0.157, 0.322, 12.101], [0.972, 0.906, 5.313], [4.184, 9.098, 11.067], [0.024, 10.211, 5.891], [1.124, 3.802, 9.707], [4.045, 9.175, 6.36], [4.821, 2.56, 10.838], [6.815, 3.069, 7.369], [0.403, 8.743, 5.37], [2.076, 5.134, 7.73], [9.358, 0.05, 8.581], [3.682, 5.298, 7.952], [0.218, 3.483, 5.176], [10.279, 6.094, 5.487], [7.656, 1.917, 5.25], [5.902, 6.048, 9.777], [10.198, 6.213, 12.55], [8.31, 3.124, 15.45], [3.372, 3.234, 11.12], [0.621, 7.326, 6.11], [6.664, 5.258, 8.582], [5.892, 2.959, 11.968], [5.197, 10.042, 10.171], [6.752, 9.79, 10.721], [2.228, 7.192, 5.899], [0.572, 0.361, 10.544], [4.264, 2.882, 6.061], [7.805, 0.562, 6.115], [8.265, 0.832, 7.66], [7.813, 1.694, 14.827], [5.335, 3.061, 9.404], [7.741, 3.472, 10.12], [6.435, 10.212, 6.11], [4.238, 3.925, 7.318], [0.04, 7.438, 11.622], [4.31, 6.599, 7.198], [0.708, 7.03, 10.183], [3.308, 7.849, 6.908], [1.836, 2.884, 10.818], [1.061, 8.046, 8.956], [9.762, 0.976, 9.805], [7.058, 3.302, 5.798], [7.772, 8.599, 10.258], [4.295, 5.714, 9.457], [5.545, 3.432, 5.181], [0.199, 7.421, 7.694], [8.121, 0.208, 15.584], [9.985, 1.91, 17.295], [9.923, 5.326, 17.041], [4.279, 3.664, 21.298], [0.397, 3.667, 22.772], [5.788, 8.92, 18.759], [3.264, 7.158, 17.555], [5.694, 5.419, 20.815], [3.165, 5.414, 21.01], [2.839, 0.163, 22.82], [9.611, 8.951, 17.241], [6.943, 1.913, 22.398], [0.706, 5.395, 18.664], [8.416, 5.415, 21.01], [6.944, 8.913, 22.398], [4.048, 3.115, 15.465], [1.832, 0.063, 18.832], [4.602, 5.538, 17.189], [8.088, 7.163, 22.822], [5.648, 3.667, 22.77], [5.692, 1.917, 20.813], [3.287, 3.814, 17.238], [1.694, 8.912, 22.4], [8.833, 1.38, 13.588], [7.426, 5.33, 17.105], [1.694, 5.413, 22.401], [4.28, 7.164, 21.299], [4.555, 7.151, 19.2], [8.773, 7.308, 15.216], [1.693, 1.913, 22.398], [0.398, 0.167, 22.772], [3.789, 0.358, 15.089], [9.531, 3.664, 21.298], [9.53, 7.166, 21.298], [0.397, 7.169, 22.774], [0.443, 1.918, 20.815], [2.662, 0.643, 12.671], [9.877, 0.143, 19.223], [8.699, 6.994, 17.205], [6.004, 5.457, 18.598], [3.166, 8.913, 21.01], [2.048, 8.799, 17.039], [8.537, 3.633, 17.527], [8.089, 0.163, 22.821], [9.821, 3.733, 19.165], [8.7, 0.316, 17.548], [1.855, 3.728, 18.849], [2.838, 7.161, 22.823], [3.165, 1.916, 21.009], [7.048, 7.394, 18.403], [8.415, 8.915, 21.01], [3.27, 0.024, 17.322], [2.84, 3.663, 22.824], [0.984, 8.445, 12.518], [9.529, 0.165, 21.297], [4.495, 0.168, 19.147], [5.941, 1.897, 18.727], [9.803, 7.092, 19.061], [4.279, 0.165, 21.297], [5.647, 0.168, 22.771], [0.445, 5.419, 20.816], [8.416, 1.915, 21.008], [5.647, 7.167, 22.774], [0.645, 8.882, 18.658], [0.444, 8.917, 20.814], [0.643, 3.206, 14.789], [4.583, 8.816, 17.176], [6.944, 5.413, 22.4], [5.694, 8.917, 20.815], [7.449, 1.936, 17.444], [4.549, 3.533, 18.9], [8.089, 3.663, 22.823], [0.885, 1.917, 18.708], [9.305, 9.231, 13.992], [7.046, 3.728, 19.008], [3.632, 7.888, 13.776], [3.098, 9.418, 13.035], [1.843, 7.157, 18.989], [6.188, 1.654, 14.598], [4.99, 1.332, 17.003], [0.586, 1.69, 13.686], [2.378, 1.897, 17.23], [0.618, 0.027, 14.724], [2.111, 5.5, 17.036], [9.432, 5.048, 14.276], [7.094, 10.419, 18.742]]}, "structure_after_r2SCAN": {"cell_angstrom": [10.5, 10.5, 28.0], "elements": "O Si Si O O Si Si O O Si O O Si O O O O O Si O O O O O O O O O Si O O Si O O O Si Si O O O Si O O O Si O O Si O O Si Si Si O Si O O O O Si O O Si Si Si O Si Si O O O O O O Hf O Hf Hf O O O O Hf Hf O Hf O O O O O O Hf Hf O O Hf Hf O O Hf O O Hf Hf O O O O Hf Hf O O Hf O O Hf O O O O O Hf O O Hf O Hf O Hf O O O O Hf O O O Hf O O O O Hf Nd O O U O O O U O O O Nd O", "tags": "0111010000010110100011110101010100000000111101111010001110010101110110011122112221212211122212112211221222211112112111221212121112222212112211211111111111111", "positions_angstrom": [[0.079, 10.281, 7.529], [5.146, 0.768, 15.231], [7.073, 3.904, 11.556], [1.903, 1.344, 10.16], [1.404, 2.57, 7.325], [6.696, 3.621, 8.849], [5.028, 10.358, 6.893], [2.867, 2.865, 5.215], [10.083, 4.404, 7.548], [9.795, 4.608, 5.937], [2.537, 8.238, 8.297], [6.638, 7.464, 9.786], [1.362, 2.436, 5.703], [8.957, 8.02, 11.281], [4.724, 0.93, 10.711], [9.0, 10.304, 5.37], [8.133, 3.954, 12.711], [5.268, 10.115, 8.472], [1.043, 3.939, 8.125], [8.203, 4.44, 5.586], [8.666, 9.135, 8.998], [6.324, 5.339, 11.216], [0.913, 2.858, 12.194], [0.888, 9.337, 9.767], [4.459, 1.349, 6.589], [0.543, 0.096, 11.966], [0.972, 0.906, 5.313], [4.231, 9.018, 11.027], [0.024, 10.211, 5.891], [1.108, 3.772, 9.72], [4.045, 9.175, 6.36], [4.782, 2.511, 10.846], [6.815, 3.069, 7.369], [0.403, 8.743, 5.37], [2.076, 5.134, 7.73], [9.358, 0.05, 8.581], [3.682, 5.298, 7.952], [0.218, 3.483, 5.176], [10.279, 6.094, 5.487], [7.656, 1.917, 5.25], [5.903, 6.011, 9.795], [10.158, 6.14, 12.611], [8.726, 2.283, 15.284], [3.344, 3.198, 11.168], [0.621, 7.326, 6.11], [6.662, 5.221, 8.604], [5.849, 2.908, 11.984], [5.226, 10.012, 10.153], [6.778, 9.764, 10.692], [2.228, 7.192, 5.899], [0.728, 0.292, 10.381], [4.264, 2.882, 6.061], [7.805, 0.562, 6.115], [8.265, 0.832, 7.66], [8.198, 0.857, 14.659], [5.294, 3.048, 9.42], [7.711, 3.374, 10.106], [6.435, 10.212, 6.11], [4.238, 3.925, 7.318], [-0.024, 7.261, 11.514], [4.31, 6.599, 7.198], [0.71, 6.87, 10.114], [3.308, 7.849, 6.908], [1.815, 2.84, 10.831], [1.085, 7.947, 8.943], [9.845, 0.923, 9.821], [7.058, 3.302, 5.798], [7.774, 8.552, 10.227], [4.294, 5.698, 9.465], [5.545, 3.432, 5.181], [0.199, 7.421, 7.694], [8.597, -0.646, 15.35], [10.365, 0.914, 17.112], [10.28, 4.343, 16.907], [4.654, 2.651, 21.118], [0.772, 2.653, 22.592], [6.139, 7.924, 18.584], [3.624, 6.177, 17.369], [6.07, 4.406, 20.635], [3.54, 4.4, 20.83], [3.214, -0.851, 22.64], [10.005, 8.007, 16.95], [7.318, 0.9, 22.218], [1.088, 4.404, 18.492], [8.791, 4.401, 20.83], [7.319, 7.899, 22.218], [4.396, 2.19, 15.299], [2.204, -0.927, 18.67], [4.959, 4.553, 17.019], [8.463, 6.149, 22.642], [6.023, 2.654, 22.59], [6.067, 0.903, 20.632], [3.651, 2.849, 17.072], [2.069, 7.898, 22.22], [9.182, 0.711, 13.38], [7.771, 4.348, 16.983], [2.069, 4.399, 22.22], [4.655, 6.151, 21.119], [4.907, 6.157, 19.018], [9.156, 6.257, 15.161], [2.068, 0.9, 22.218], [0.773, -0.847, 22.591], [4.205, -0.552, 14.903], [9.906, 2.65, 21.118], [9.905, 6.152, 21.118], [0.772, 6.155, 22.594], [0.818, 0.904, 20.634], [2.925, 0.444, 12.763], [10.231, -0.877, 19.028], [9.038, 5.973, 17.111], [6.344, 4.44, 18.44], [3.541, 7.9, 20.83], [2.394, 7.829, 16.853], [8.917, 2.671, 17.348], [8.464, -0.851, 22.641], [10.216, 2.713, 18.99], [9.061, -0.644, 17.365], [2.241, 2.746, 18.683], [3.213, 6.147, 22.642], [3.54, 0.902, 20.829], [7.397, 6.404, 18.276], [8.79, 7.901, 20.83], [3.637, -0.949, 17.167], [3.215, 2.65, 22.644], [0.987, 8.197, 12.403], [9.904, -0.849, 21.117], [4.858, -0.83, 18.964], [6.33, 0.912, 18.546], [10.177, 6.14, 18.887], [4.654, -0.849, 21.117], [6.022, -0.845, 22.591], [0.82, 4.405, 20.636], [8.791, 0.902, 20.828], [6.022, 6.154, 22.593], [1.016, 7.904, 18.466], [0.819, 7.904, 20.634], [1.011, 2.532, 14.842], [4.94, 7.833, 16.997], [7.319, 4.399, 22.22], [6.069, 7.904, 20.635], [7.819, 0.966, 17.224], [4.931, 2.556, 18.731], [8.465, 2.649, 22.642], [1.257, 0.939, 18.532], [9.976, 8.209, 14.28], [7.426, 2.716, 18.844], [3.484, 7.471, 13.533], [3.128, 9.115, 12.969], [2.209, 6.181, 18.804], [6.576, 0.797, 14.462], [5.344, 0.392, 16.838], [0.82, 1.166, 13.611], [2.746, 0.914, 17.074], [1.243, -0.66, 14.48], [2.465, 4.522, 16.861], [9.797, 4.345, 13.975], [7.445, 9.431, 18.523]]}, "notes_on_the_results": {"known_limit": "Where our DFT code holds a lanthanide's 4f shell in the core, it uses pslibrary's PAW files with an added f projector. That projector was set by agreement with VASP, so a repeat in VASP isn't wholly independent. "}, "run_times": ["melt and quench of 2 cells with the learned potential PET-MAD, 64 runs (157 atoms): 1,991 to 5,179 s each on 4 vCPUs (AMD EPYC, Intel Xeon).", "r²SCAN relaxation in our DFT code, 126 runs (157 atoms): 367 to 2,082 s each on 16 vCPUs (AMD EPYC, Intel Xeon).", "HSE06 single point in our DFT code, 4 runs (157 atoms): 545 to 947 s each on 16 vCPUs (AMD EPYC)."]}